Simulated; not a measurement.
{"formula": "V(CO3)2", "space_group": "I-42d", "property": "electric field gradients and quadrupole couplings", "method": {"name": "r²SCAN+U (U = 1 eV on V)", "program": "dft", "known_error": "In our tests on 74 crystals, none a known magnet or with a U, 83 quadrupole couplings lay typically 10% from the measured ones, but small ones can be far off, and in four salts with nearly degenerate d orbitals Fe's Mössbauer splittings were mostly 1.6 to 3 times too large."}, "notes": ["The gradients are for atoms at rest. Vzz is the tensor's principal value of largest size. A coupling is the size of eQVzz/h, for the isotope's tabulated quadrupole moment Q (Stone, IAEA, INDC(NDS)-0833, 2021). A site's number counts its element's sites in the structure's order.", "The gradients are those of the magnetic state, whose order, uneven filling of the orbitals or slight distortion can give a site a gradient or an asymmetry that the structure's symmetry forbids. Where it makes a site's atoms differ, the largest is given. An NQR line leaves out the hyperfine field of that order, which would split it.", "The remaining notes are on the crystal's structure and ground state.", "r²SCAN+U can choose the wrong magnetic order, or give one to a crystal that really has none.", "A U can give moments to a compound with one d electron that really has none, as it does the metal SrVO₃, and VO₂, whose ions really pair."], "caution": "The crystal's structure or ground state is in some doubt; see the notes after the results.", "values": {"sites": {"V": {"Vzz_1e21_V_per_m2": 10.3, "asymmetry": 0.27, "Vzz_axis": "at right angles to c", "isotope": "51V", "quadrupole_coupling_size_MHz": 13.0, "highest_NQR_line_MHz": 2.76}, "C": {"Vzz_1e21_V_per_m2": 2.39, "asymmetry": 0.34}, "O1": {"Vzz_1e21_V_per_m2": 12.1, "asymmetry": 0.75, "isotope": "17O", "quadrupole_coupling_size_MHz": 7.49, "highest_NQR_line_MHz": 2.07}, "O2": {"Vzz_1e21_V_per_m2": 12.5, "asymmetry": 0.67, "isotope": "17O", "quadrupole_coupling_size_MHz": 7.72, "highest_NQR_line_MHz": 2.16}, "O3": {"Vzz_1e21_V_per_m2": 13.1, "asymmetry": 0.57, "isotope": "17O", "quadrupole_coupling_size_MHz": 8.11, "highest_NQR_line_MHz": 2.31}}}, "structure": {"cell": {"a": 9.779, "c": 8.969}, "sites": [["V", "8d", 0.2134, 0.25, 0.125], ["C", "16e", 0.0507, 0.202, 0.8488], ["O", "16e", 0.0673, 0.7009, 0.462], ["O", "16e", 0.0648, 0.2043, 0.9895], ["O", "16e", 0.1554, 0.1961, 0.7626]], "relaxed_in": "r²SCAN+U (U = 1 eV on V)", "starting_structure": "a calculated one from the Alexandria database"}, "ground_state": {"method": "r²SCAN+U", "program": "dft", "energy_above_hull_meV_per_atom": 73, "magnetic_order": "antiferromagnetic"}, "notes_on_the_results": {"notes": ["By Löwdin's projections, V's d orbitals hold 3.06 electrons, and dxy + dx²−y² − (dxz + dyz)/2 − dz² is +0.62, with z along the axis of Vzz. These counts move charge from anions to cations, so they compare only between sites with like neighbours, and to about 0.03 electron. A positive imbalance makes Vzz more positive, but uneven p orbitals, which aren't counted, often outweigh it.", "The remaining notes are on the crystal's structure and ground state.", "Another structure of this formula, one from the Materials Project in space group P2_1/c, lies 20 meV per atom below the crystal.", "The electrons with a U may settle in several states, and this is the lowest that a search found in this cell."]}, "run_times": {"this_property": ["r²SCAN+U single point with electric field gradients (36 atoms, 5×5×5 k-mesh, spin-polarised): 3.0 min on 16 vCPUs (Intel Xeon).", "r²SCAN+U single point (36 atoms, 5×5×5 k-mesh, spin-polarised): 4.5 min on 16 vCPUs (Intel Xeon).", "Together these used 2.0 vCPU-hours."]}}